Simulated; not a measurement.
{"formula": "Ni9RhPt2", "space_group": "P4/mmm", "property": "magnetocrystalline anisotropy and orbital moments", "method": {"name": "r²SCAN with spin–orbit coupling, in the projected form, by second variation, summed by tetrahedra, without the spins' canting", "program": "dft", "known_error": "On 20 ferromagnetic metals in our tests, given their measured structures and orders, it had the measured easy direction for 16 and the anisotropy constant within a factor of two for 10, but another order can reverse its sign. r²SCAN has no unique form for spins that can tilt. On 60 random magnets with small cells, in the DFT code but with smearing, older PAW data and coarser k-meshes, the spin–orbit part in its multicollinear form, which we trust less, differed from the projected form's by a median of 21%, and had the other sign for 6."}, "notes": ["The anisotropy field is 2K/M, the magnetic hardness is √(K/μ₀M²), and the bound on the energy product is for a coercivity as large as that field.", "With so heavy an element, second variation can be a third off a self-consistent result.", "The anisotropy is for 0 K, and includes the dipolar energy. We haven't tested the orbital moments against measurements.", "An element's sites are numbered as they come in the structure.", "The remaining notes are on the crystal's structure and ground state.", "The magnetic orders were compared without spin–orbit coupling, which is strong on Rh, and can change which is lowest.", "r²SCAN can give a metal moments that are too large, or that the real one lacks, and can choose the wrong order."], "values": {"anisotropy_constant_MJ_per_m3": 1.0, "anisotropy_energy_meV_per_magnetic_atom": 0.088, "easy_axis": "c", "direction_is_clear_of_the_k_point_error": true, "anisotropy_field_T": 3.3, "magnetic_hardness_parameter": 1.45, "bound_on_the_energy_product_kJ_per_m3": 118, "spin_magnetisation_T": 0.77, "orbital_moments_μB": {"spins along c": {"Ni1": 0.056, "Ni2": 0.049, "Ni3": 0.008, "Ni4": 0.064, "Rh": 0.069, "Pt": 0.117}, "spins along a": {"Ni1": 0.068, "Ni2": 0.031, "Ni3": 0.049, "Ni4": 0.05, "Rh": 0.074, "Pt": 0.115}}}, "structure": {"cell": {"a": 3.613, "c": 10.827}, "sites": [["Ni", "1a", 0, 0, 0], ["Ni", "2e", 0, 0.5, 0.5], ["Ni", "2g", 0, 0, 0.3301], ["Ni", "4i", 0, 0.5, 0.1637], ["Rh", "1c", 0.5, 0.5, 0], ["Pt", "2h", 0.5, 0.5, 0.3331]], "relaxed_in": "r²SCAN", "starting_structure": "a calculated one from the Alexandria database"}, "ground_state": {"method": "r²SCAN", "program": "dft", "energy_above_hull_meV_per_atom": 4, "magnetic_order": "ferromagnetic"}, "notes_on_the_results": {"notes": ["Spin–orbit coupling is added to the collinear state by second variation. In r²SCAN the spin moments within atomic spheres are Ni1 0.98, Ni2 0.92, Ni3 0.91, Ni4 0.95, Rh 0.89, Pt 0.35 μB. The magnetic atoms are taken to be those of Ni1, Ni2, Ni3, Ni4 and Rh.", "The easy axis is c. Spins at right angles to it, along a, cost 0.088 meV per magnetic atom more, so K = 1.00 MJ/m³, to within about 0.11 from the k-points and how they are summed.", "In meV per magnetic atom, the energy along a less that along c is made of +0.069 from spin–orbit coupling in second variation with smearing, +0.019 from removing the smearing and +0.000 from the dipolar fields between the atoms (without a sample's shape). Half the change in each element's spin–orbit energy is Ni −0.014, Rh −0.034, Pt +0.103. That splits what two elements cause together equally between them, and would add up to the first part if second order were exact.", "Orbital moments are means over a site's atoms, projected on orthogonalised (Löwdin) atomic orbitals, in second variation, and positive where parallel to the atom's spin.", "The dipolar part is summed over the spin density of the run without spin–orbit coupling. It leaves out each atom's field on itself, taking an atom to be all the points that lie nearest to it.", "In its projected form, r²SCAN sees the spin density only along the direction that is being tested, so a tilt of the spins away from that direction has no exchange field. Symmetry lets the spins cant when they lie along some of these directions. The projected form leaves out the energy of that canting, which can exceed the whole anisotropy, and reverse its sign.", "The finest k-mesh has 7,776 points. The directions' energies are summed on it by tetrahedra, which have no smearing but converge more slowly with the k-mesh. The density, the spin and orbital moments and the elements' shares have a Gaussian smearing of 0.1 eV. The PAW data and the cutoff, of 627 eV, are the defaults of the DFT code."]}, "run_times": {"this_property": ["r²SCAN single point (12 atoms, 288 k-points, spin-polarised): 38 s on 4 vCPUs (Intel Xeon).", "NumPy and SciPy, dipolar sum over the spin density: 7 s on 4 vCPUs (Intel Xeon).", "r²SCAN single point with force-theorem magnetic anisotropy, continued from the converged state, 2 runs (12 atoms, 288 k-points, spin-polarised): 5.3 min (2,304-point k-mesh for the non-self-consistent bands) and 11 min (7,776-point k-mesh for the non-self-consistent bands) on 4 vCPUs (Intel Xeon).", "Together these used 67 vCPU-minutes."]}}